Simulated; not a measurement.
{"formula": "Ba2SrCaSb2O", "space_group": "Immm", "property": "electronic permittivity and Born charges", "method": {"name": "HSE06 perturbation theory, with the ions held, on the structure from r²SCAN+rVV10", "program": "dft", "known_error": "In our tests of HSE06 on 19 crystals without moments, the electronic permittivity was typically 2% from the measured one, and at worst 35% too low."}, "notes": ["The indices and the reflectance, at normal incidence, hold well below the gap and above the vibrations, and the polarisability is by Clausius and Mossotti's relation. A single permittivity is a mean over directions, and the single index and the reflectance follow from the mean electronic permittivity. The principal indices are listed lowest first, and the birefringence is their spread.", "Tensors have x along a and y in the plane of a and b, and a Born tensor is that of the atom at its site's listed position, with a row for each direction of the field.", "The structure's stability wasn't tested in HSE06.", "The values leave out spin–orbit coupling.", "The remaining notes are on the crystal's structure and ground state.", "Without spin–orbit coupling, a narrow gap in r²SCAN+rVV10 of a compound of Sb, Te, Hg or Tl can be too wide as well as too narrow.", "With spin–orbit coupling a gap in r²SCAN+rVV10 is usually too narrow, so it needn't be nearer the real one than the gap without."], "caution": "Some of these results are doubtful; see the notes after them.", "values": {"electronic_permittivity": 7.48, "refractive_index": 2.73, "principal_refractive_indices": [2.597, 2.79, 2.811], "birefringence": 0.214, "reflectance_below_the_gap": 0.216, "electronic_polarisability_Å3_per_formula_unit": 35.8, "electronic_permittivity_tensor": [[7.9, 0, 0], [0, 7.78, 0], [0, 0, 6.75]], "born_charges_e": [{"site": "Ba", "mean": 2.56, "tensor": [[2.65, 0, 0], [0, 2.68, 0], [0, 0, 2.34]]}, {"site": "Sr", "mean": 2.24, "tensor": [[2.62, 0, 0], [0, 1.99, 0], [0, 0, 2.12]]}, {"site": "Ca", "mean": 2.3, "tensor": [[1.99, 0, 0], [0, 2.76, 0], [0, 0, 2.15]]}, {"site": "Sb", "mean": -3.26, "tensor": [[-3.38, 0, 0], [0, -3.4, 0], [0, 0, -3.02]]}, {"site": "O", "mean": -3.13, "tensor": [[-3.15, 0, 0], [0, -3.3, 0], [0, 0, -2.92]]}]}, "structure": {"cell": {"a": 4.924, "b": 5.021, "c": 17.775}, "sites": [["Ba", "4i", 0, 0, 0.3338], ["Sr", "2b", 0, 0.5, 0.5], ["Ca", "2d", 0.5, 0, 0.5], ["Sb", "4i", 0, 0, 0.1302], ["O", "2c", 0.5, 0.5, 0]], "relaxed_in": "r²SCAN+rVV10", "starting_structure": "a calculated one from the Open Quantum Materials Database"}, "ground_state": {"method": "r²SCAN+rVV10", "program": "dft", "energy_above_hull_meV_per_atom": 9, "magnetic_order": "none"}, "notes_on_the_results": {"notes": ["Those differ slightly, which adds to the error of any difference between the runs, and can by itself fail a check.", "The field's first k-mesh was too coarse, so HSE06's response is from a finer one.", "Where the gap without exact exchange is narrow or closed, as it is here, HSE06's electronic permittivity can be far off."]}, "run_times": {"this_property": ["HSE06 single point (7 atoms, 36 k-points): 12 s on 16 vCPUs (AMD EPYC).", "HSE06 DFPT permittivity and Born charges with their ground state (7 atoms, 36 k-points): 20 min on 16 vCPUs (AMD EPYC).", "r²SCAN DFPT permittivity and Born charges with their ground state (7 atoms, 36 k-points): 1.8 min on 4 vCPUs (AMD EPYC).", "r²SCAN DFPT permittivity and Born charges with their ground state (7 atoms, 240 k-points, further k-points of its own for the field's response): 49 s on 16 vCPUs (AMD EPYC).", "HSE06 DFPT permittivity and Born charges with their ground state (7 atoms, 147 k-points, further k-points of its own for the field's response): 3.4 min on 32 vCPUs (AMD EPYC).", "Together these used 7.5 vCPU-hours."]}}